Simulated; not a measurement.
{"material": "amorphous SiO₂/largely crystalline HfO₂ with an oxide layer of Na", "family": "dipole layers between amorphous silica and largely crystalline hafnia", "design": {"dopant": "Na", "codopant": null, "share": 50}, "added_cations_1e14_per_cm2": {"Na": 7.26}, "method": "Learned potentials made this structure. NEP89 quenched the two films, and PET-MAD relaxed them, and then, with every mass set to 25 u, melted the middle of the stack at 5000 K, held it at 3200 K for 4.5 ps, cooled it to 1400 K in 9 ps and then to 100 K, and relaxed it. r²SCAN at 500 eV (PAW, Γ point, dipole correction) then relaxed it for up to 12 steps, towards 0.12 eV/Å. Atoms tagged 0 stayed where the potentials put them, and those tagged 2 moved as one body. The undoped stacks' and crystalline oxides' values were calculated beforehand in the DFT code, with the same PAW files. A threshold shift is the vacuum step of a blank, which is the same stack with a layer of HfO₂, less this stack's.", "check_against_measurements": "This method missed its check: for six elements, differences between mean shifts were 0.32 V off, where 0.25 was allowed and predicting no change gives 0.44. That supports a large change's direction, and not its size. The other quantities are unchecked. No measured shift was compared for Na.", "limits": "There is no silicon channel, gate metal or fixed charge, and the layer was put at the interface by hand. The potentials have no explicit long-range electrostatics. PET-MAD's energies favour large dipoles more than r²SCAN's do, so it probably exaggerates differences between layers. The slab's free faces can set its gap. The melt's height is fixed by an assumed volume for each oxide, which the added thickness mostly repeats.", "note": "This is one small glass. Its step scatters from glass to glass by 0.6 to 1.2 V, depending on the layer, so only the mean of many is a prediction. A state's shares are as the DFT code divides it among the atoms, and another division would give other shares.", "zero_of_the_shifts": "The blank only adds HfO₂ to HfO₂, which should shift nothing, yet its vacuum step lies 0.26 ± 0.05 V from that of the stack with no layer, for an unknown cause. So the zero of these shifts is unsure by about that much, and those from the blank were mostly more negative than the measured ones.", "threshold_shift_of_all_cells_V": {"mean": -1.595, "standard_error": 0.097, "cells": 127, "mean_from_the_stack_with_no_layer": -1.33}, "r2SCAN": {"vacuum_step_hafnia_less_silica_eV": 0.833, "slab_gap_eV": 3.357, "highest_filled_state_shares": {"Si": 0.0, "O": 0.95, "Hf": 0.05, "Na": 0.0}, "lowest_empty_state_shares": {"Si": 0.28, "O": 0.67, "Hf": 0.0, "Na": 0.06}, "threshold_shift_V": -2.665, "largest_force_left_eV_per_angstrom": 0.107, "dopants": {"Na": {"effective_coordination_number": 3.97, "oxygen_bond_angstrom": 2.341, "share_of_its_oxygens_on_Si": 0.52, "share_of_its_oxygens_on_Hf": 0.55}}, "Si_O_Si_bridges": 44, "oxygens_on_one_Si": 8, "O_O_bonds": 0}, "structure_from_the_learned_potentials": {"cell_angstrom": [10.5, 10.5, 28.0], "elements": "Si O O O O Si O Si O O O O O O O O Si O O O O Si Si O Si Si Si Si O O O O O O O O O Si O O O Si Si O O O Si O Si Si Si Si O O Si O O O O O O O Si Si O O Si Si O Si O O Hf O O O Hf O O Hf O Hf Hf Hf O O O Hf Hf Hf O O O O O O O O O O O Hf O Hf Hf O O O Hf Hf O Hf O Hf O O O O O Hf Hf O O O O O Hf O O O O Hf Hf O Hf O O O O O O O Hf Hf Na O O Na Na Na Na Na O Na Na O", "tags": "111110011001101000000000011101110111111111001001100110110110101100000001212111111121211212121212122122221121111111212222212221112212211122221222111111111111", "positions_angstrom": [[1.506, 9.447, 11.28], [4.653, 1.119, 12.969], [8.216, 10.004, 12.685], [2.114, 8.031, 10.79], [4.286, 0.119, 10.413], [8.188, 0.898, 6.733], [1.486, 5.811, 5.084], [4.172, 10.272, 12.082], [0.802, 6.029, 11.959], [5.612, 6.841, 7.081], [10.018, 4.666, 8.343], [8.285, 3.463, 9.987], [0.914, 4.016, 13.666], [2.063, 1.444, 7.704], [8.754, 9.0, 10.305], [3.98, 1.221, 5.755], [5.26, 0.381, 6.326], [0.76, 6.857, 7.399], [5.217, 0.581, 7.927], [10.128, 4.132, 5.837], [8.543, 2.496, 7.06], [6.962, 6.324, 7.879], [1.515, 7.2, 5.993], [6.756, 0.891, 5.921], [4.861, 9.972, 9.035], [2.074, 6.422, 11.008], [9.672, 2.632, 10.332], [8.59, 1.091, 12.801], [9.312, 0.175, 5.759], [3.435, 5.83, 11.529], [6.879, 5.783, 14.006], [4.493, 5.818, 15.09], [3.102, 7.544, 6.207], [0.111, 9.127, 12.033], [4.89, 8.963, 12.545], [2.529, 10.227, 12.28], [6.292, 9.416, 9.624], [0.163, 4.586, 12.378], [1.411, 10.401, 9.964], [10.385, 1.816, 9.09], [6.483, 5.462, 9.131], [5.868, 2.021, 13.666], [1.259, 4.335, 5.798], [4.125, 8.691, 8.342], [1.744, 5.685, 9.574], [7.865, 5.227, 7.014], [2.407, 1.551, 6.074], [8.485, 7.395, 12.474], [7.924, 5.875, 12.764], [0.943, 5.465, 8.22], [9.067, 4.085, 7.092], [7.78, 9.135, 9.042], [7.01, 5.436, 11.49], [0.387, 9.993, 7.623], [9.018, 8.83, 11.916], [9.245, 1.44, 11.346], [1.448, 0.438, 5.378], [7.161, 1.895, 12.677], [6.393, 1.566, 15.116], [7.754, 7.709, 8.312], [0.256, 3.586, 11.074], [8.077, 10.421, 8.078], [6.868, 4.327, 10.28], [5.692, 4.836, 14.754], [0.643, 8.482, 5.441], [5.111, 9.277, 6.002], [0.287, 9.986, 6.0], [4.492, 8.036, 6.885], [2.027, 2.975, 5.34], [0.948, 0.635, 8.624], [1.867, 4.512, 7.301], [1.907, 10.251, 15.398], [8.519, 9.672, 21.377], [1.063, 2.488, 15.927], [4.638, 9.666, 22.864], [1.224, 7.933, 17.306], [9.755, 1.009, 18.79], [8.927, 1.077, 16.881], [3.41, 9.648, 19.163], [10.329, 7.601, 15.862], [9.094, 4.769, 12.723], [2.575, 6.161, 17.13], [0.684, 0.911, 22.474], [2.404, 9.611, 17.192], [7.404, 0.924, 21.094], [8.709, 6.115, 19.232], [3.385, 6.349, 19.069], [5.936, 0.918, 22.488], [9.772, 4.364, 18.752], [3.276, 6.156, 21.383], [3.78, 8.013, 16.92], [1.829, 9.658, 22.902], [9.99, 9.279, 14.977], [4.638, 6.16, 22.865], [9.028, 3.873, 16.854], [1.831, 6.156, 22.902], [3.548, 2.427, 19.28], [7.084, 6.172, 22.916], [1.834, 2.657, 22.901], [3.112, 4.211, 17.106], [4.688, 4.416, 20.9], [0.687, 7.909, 22.479], [4.685, 0.914, 20.902], [0.686, 4.409, 22.478], [0.235, 4.488, 15.596], [6.173, 2.088, 18.08], [4.642, 2.668, 22.857], [1.52, 6.148, 15.367], [0.019, 0.595, 15.594], [7.888, 7.99, 18.698], [9.477, 5.945, 15.107], [4.868, 0.791, 18.799], [0.623, 2.726, 18.828], [2.274, 2.528, 17.692], [9.931, 0.923, 20.89], [5.273, 3.552, 13.76], [9.936, 7.917, 20.895], [4.689, 7.908, 20.905], [9.889, 9.672, 22.848], [5.935, 4.418, 22.49], [8.522, 6.172, 21.383], [6.412, 4.173, 16.042], [7.407, 7.92, 21.098], [7.084, 2.67, 22.91], [7.081, 9.67, 22.907], [8.749, 9.78, 19.27], [7.399, 2.476, 16.645], [6.046, 9.517, 18.694], [2.158, 0.909, 21.086], [9.89, 6.167, 22.856], [6.273, 6.868, 18.269], [8.52, 2.673, 21.379], [3.274, 9.66, 21.385], [0.687, 5.202, 17.563], [4.7, 7.93, 18.77], [8.718, 7.846, 16.993], [9.933, 4.42, 20.894], [2.162, 7.907, 21.093], [7.406, 4.425, 21.099], [2.158, 4.408, 21.088], [8.614, 2.68, 19.236], [9.892, 2.668, 22.85], [5.937, 7.916, 22.492], [3.274, 2.66, 21.38], [2.865, 5.315, 13.683], [0.823, 0.322, 17.71], [5.689, 3.313, 10.386], [6.636, 1.368, 10.448], [5.04, 4.323, 18.638], [5.273, 7.112, 11.345], [4.732, 8.041, 14.668], [3.674, 4.048, 10.07], [9.505, 1.483, 14.041], [2.868, 1.56, 14.49], [7.668, 5.918, 16.47], [3.573, 0.922, 17.189]]}, "structure_after_r2SCAN": {"cell_angstrom": [10.5, 10.5, 28.0], "elements": "Si O O O O Si O Si O O O O O O O O Si O O O O Si Si O Si Si Si Si O O O O O O O O O Si O O O Si Si O O O Si O Si Si Si Si O O Si O O O O O O O Si Si O O Si Si O Si O O Hf O O O Hf O O Hf O Hf Hf Hf O O O Hf Hf Hf O O O O O O O O O O O Hf O Hf Hf O O O Hf Hf O Hf O Hf O O O O O Hf Hf O O O O O Hf O O O O Hf Hf O Hf O O O O O O O Hf Hf Na O O Na Na Na Na Na O Na Na O", "tags": "111110011001101000000000011101110111111111001001100110110110101100000001212111111121211212121212122122221121111111212222212221112212211122221222111111111111", "positions_angstrom": [[1.524, 9.438, 11.267], [4.684, 1.091, 12.946], [8.216, 9.977, 12.644], [2.133, 8.023, 10.773], [4.293, 0.124, 10.406], [8.188, 0.898, 6.733], [1.486, 5.811, 5.084], [4.19, 10.251, 12.073], [0.792, 6.01, 11.912], [5.612, 6.841, 7.081], [10.018, 4.666, 8.343], [8.291, 3.455, 9.943], [0.983, 3.941, 13.561], [2.063, 1.444, 7.704], [8.77, 8.972, 10.292], [3.98, 1.221, 5.755], [5.26, 0.381, 6.326], [0.76, 6.857, 7.399], [5.217, 0.581, 7.927], [10.128, 4.132, 5.837], [8.543, 2.496, 7.06], [6.962, 6.324, 7.879], [1.515, 7.2, 5.993], [6.756, 0.891, 5.921], [4.861, 9.972, 9.035], [2.08, 6.416, 10.996], [9.668, 2.617, 10.297], [8.604, 1.06, 12.753], [9.312, 0.175, 5.759], [3.432, 5.799, 11.516], [6.927, 5.72, 13.983], [4.547, 5.774, 15.04], [3.102, 7.544, 6.207], [0.129, 9.117, 12.003], [4.907, 8.932, 12.506], [2.549, 10.219, 12.257], [6.296, 9.422, 9.611], [0.196, 4.544, 12.318], [1.427, 10.401, 9.954], [10.378, 1.811, 9.047], [6.495, 5.456, 9.124], [5.905, 1.979, 13.653], [1.259, 4.335, 5.798], [4.125, 8.691, 8.342], [1.757, 5.698, 9.554], [7.865, 5.227, 7.014], [2.407, 1.551, 6.074], [8.528, 7.354, 12.454], [7.984, 5.828, 12.758], [0.943, 5.465, 8.22], [9.067, 4.085, 7.092], [7.786, 9.133, 9.046], [7.049, 5.42, 11.477], [0.387, 9.993, 7.623], [9.04, 8.8, 11.908], [9.24, 1.412, 11.286], [1.448, 0.438, 5.378], [7.182, 1.875, 12.638], [6.455, 1.506, 15.08], [7.754, 7.709, 8.312], [0.288, 3.556, 11.001], [8.077, 10.421, 8.078], [6.88, 4.323, 10.273], [5.739, 4.779, 14.737], [0.643, 8.482, 5.441], [5.111, 9.277, 6.002], [0.287, 9.986, 6.0], [4.492, 8.036, 6.885], [2.027, 2.975, 5.34], [0.948, 0.635, 8.624], [1.867, 4.512, 7.301], [1.965, 10.189, 15.276], [8.59, 9.581, 21.257], [1.112, 2.405, 15.814], [4.709, 9.574, 22.743], [1.303, 7.849, 17.163], [9.817, 0.913, 18.682], [8.979, 0.997, 16.775], [3.462, 9.57, 19.034], [10.404, 7.521, 15.73], [9.12, 4.69, 12.638], [2.652, 6.103, 17.022], [0.755, 0.819, 22.354], [2.472, 9.539, 17.067], [7.475, 0.832, 20.974], [8.774, 6.015, 19.108], [3.466, 6.263, 18.935], [6.007, 0.827, 22.367], [9.852, 4.273, 18.653], [3.347, 6.065, 21.263], [3.856, 7.952, 16.806], [1.9, 9.567, 22.781], [10.031, 9.205, 14.863], [4.709, 6.068, 22.744], [9.104, 3.807, 16.731], [1.902, 6.064, 22.782], [3.605, 2.351, 19.158], [7.154, 6.08, 22.795], [1.904, 2.566, 22.78], [3.151, 4.128, 16.955], [4.759, 4.324, 20.779], [0.757, 7.818, 22.358], [4.755, 0.822, 20.782], [0.756, 4.317, 22.357], [0.297, 4.402, 15.517], [6.229, 2.018, 18.015], [4.712, 2.576, 22.736], [1.58, 6.06, 15.256], [0.073, 0.513, 15.505], [7.981, 7.89, 18.592], [9.547, 5.865, 14.95], [4.924, 0.706, 18.691], [0.684, 2.628, 18.695], [2.352, 2.449, 17.584], [10.002, 0.831, 20.77], [5.307, 3.506, 13.735], [10.007, 7.826, 20.774], [4.76, 7.817, 20.785], [9.96, 9.581, 22.728], [6.006, 4.327, 22.369], [8.592, 6.08, 21.263], [6.459, 4.109, 16.015], [7.477, 7.829, 20.977], [7.155, 2.578, 22.789], [7.152, 9.578, 22.786], [8.815, 9.689, 19.145], [7.476, 2.412, 16.614], [6.099, 9.459, 18.584], [2.228, 0.817, 20.966], [9.961, 6.075, 22.736], [6.349, 6.812, 18.126], [8.59, 2.581, 21.258], [3.345, 9.568, 21.264], [0.752, 5.13, 17.458], [4.778, 7.866, 18.656], [8.825, 7.745, 16.892], [10.004, 4.329, 20.773], [2.233, 7.816, 20.973], [7.477, 4.334, 20.978], [2.229, 4.316, 20.968], [8.672, 2.596, 19.09], [9.963, 2.577, 22.73], [6.008, 7.824, 22.372], [3.345, 2.569, 21.259], [2.934, 5.224, 13.649], [0.864, 0.206, 17.587], [5.698, 3.306, 10.37], [6.629, 1.361, 10.445], [5.096, 4.253, 18.525], [5.289, 7.033, 11.428], [4.88, 8.003, 14.672], [3.64, 3.947, 10.202], [9.554, 1.441, 13.962], [2.856, 1.573, 14.414], [7.776, 5.823, 16.402], [3.633, 0.851, 17.062]]}, "run_times": ["melt and quench of 2 cells with the learned potential PET-MAD, 64 runs (156 atoms): 2,113 to 5,849 s each on 4 vCPUs (AMD EPYC, Intel Xeon).", "r²SCAN relaxation, 127 runs (156 atoms): 108 to 734 s each on 16 vCPUs (AMD EPYC, Intel Xeon).", "HSE06 single point, 4 runs (156 atoms): 373 to 751 s each on 16 vCPUs (AMD EPYC, Intel Xeon)."]}